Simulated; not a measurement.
{"material": "amorphous Hf₇₆Ge₂₄ oxide", "nominal_atomic_percent": {"Ge": 8.0, "Hf": 25.33, "O": 66.67}, "how_its_cells_were_made": "The learned potential PET-MAD-S 1.6 cooled 6 melts of about 100 atoms (starting temperature 4100 to 4500 K) at 89 to 98 K/ps, with its pressure corrected to DFT's, to 45% of their starting temperature, and then to 300 K in a few ps. VASP, in r²SCAN+rVV10 without spin, then relaxed each glass's atoms and volume at 0 K. Springs kept the hot anions from pairing. So fast a quench leaves more disorder than a real glass has, and the composition may really crystallise or unmix.", "cells": 6, "density": {"method": "The volume that VASP's r²SCAN+rVV10 gave after the learned potential's quench.", "known_error": "It was 4% from the measured density (root mean square) in 45 oxide glasses and dense films.", "g_per_cm3": 7.96}, "thermal_conductivity": {"method": "Calculated by the harmonic theory of Allen and Feldman, in r²SCAN+rVV10 without spin, by our plane-wave PAW DFT code. That relaxed each cell's atoms again at its volume, to 0.003 eV/Å, and found its force constants by perturbation theory, at 500 eV and Γ. They were interpolated to 4×4×4 wavevectors, with the long-ranged forces of the Born charges. A mode's diffusivity sums its couplings to the others by the heat flux, and we gave that sum's delta function a Gaussian's standard deviation of 1.1 to 1.2 meV, which is four spacings of the lower half of the modes. The modes have Bose–Einstein statistics, and the structure is frozen at every temperature. Anharmonicity, the long free paths of sound waves, any electrons' heat and a film's interfaces are left out.", "known_error": "It usually reads low, and it failed its check on films. For about 55 bulk oxide glasses at room temperature, it gave a median 0.8 of the measured value, and 0.65 to 1.1 for eight in ten. About a quarter of those were measured as diffusivities, which we multiplied by our own heat capacities. For 19 oxide and nitride films the median was 0.8 too, but that range was 0.5 to 1.6, and it predicted the changes between one laboratory's films no better than assuming none. In–Zn and In–Ga–Zn oxides read 0.45 to 0.75, and no oxide of Hf or Zr could be checked. Other temperatures are nearly unchecked, and the cold values can be much lower still, as Si₃N₄'s was at 100 K.", "numerical_tests": "In tests on three to fourteen oxide cells each, other k-points, a higher cutoff or HSE06 moved the value at 300 K by under 2%. Twice the atoms moved Al₂O₃'s by 2%, and SiO₂'s by −1 ± 8%. VASP's force constants, with our own sum, agreed within 3% in two cells.", "at_300_k_w_per_m_k": 0.726, "its_standard_error_over_the_cells": 0.02, "by_cell_at_300_k_w_per_m_k": {"1": 0.734, "2": 0.745, "3": 0.691, "4": 0.791, "5": 0.72, "6": 0.672}, "thermal_diffusivity_at_300_k_mm2_per_s": 0.303, "by_temperature_w_per_m_k": {"100 K": 0.363, "150 K": 0.494, "200 K": 0.595, "250 K": 0.67, "300 K": 0.726, "400 K": 0.797, "500 K": 0.837, "600 K": 0.862}}, "minimum_thermal_conductivity": {"method": "Cahill and Pohl's formula, for comparison, with the speeds of sound from Voigt's averages of VASP's r²SCAN+rVV10 elastic constants. For those a learned potential proposed how the ions follow a strain.", "known_error": "For about 75 oxides and nitrides, the value at 300 K was a median 1.0 times the measured one, and 0.7 to 1.6 for eight in ten. Such cells' Young's moduli average about a fifth under the measured ones, so the speeds are probably a tenth low.", "longitudinal_and_transverse_speeds_km_per_s": [4.57, 2.43], "at_300_k_w_per_m_k": 0.87, "at_high_temperature_w_per_m_k": 0.96}, "thermodynamics": {"method": "Our harmonic sums over the same r²SCAN+rVV10 modes of our DFT code, at constant volume.", "known_error": "They weren't checked against measurements. They leave out anharmonicity, expansion, the glass transition and the configurational entropy.", "heat_capacity_j_per_g_k": {"100 K": 0.129, "150 K": 0.19, "200 K": 0.238, "250 K": 0.274, "300 K": 0.301, "400 K": 0.337, "500 K": 0.358, "600 K": 0.37}, "vibrational_entropy_at_300_k_j_per_k_and_mole_of_atoms": 20.0, "zero_point_energy_mev_per_atom": 70.2}, "vibrations": {"method": "Our sums over the same harmonic r²SCAN+rVV10 modes and Allen–Feldman diffusivities of our DFT code, with the cells pooled. A participation ratio is 1 where all atoms share a mode's energy equally.", "known_error": "They weren't checked against measurements. In four cells of various glasses, VASP's wavenumbers agreed within about 5 cm⁻¹ (root mean square). So small a cell describes the lowest band poorly, and overstates a localised mode's participation ratio.", "columns": ["per cent of the modes", "their mean diffusivity in mm²/s", "per cent of the conductivity at 300 K", "their mean participation ratio at Γ", "per cent of the infrared intensity at Γ, by the Born charges of every cell"], "by_wavenumber_per_cm": {"0 to 100": [10.0, 0.502, 22.1, 0.24, 0.7], "100 to 200": [19.1, 0.327, 26.5, 0.32, 3.9], "200 to 300": [15.5, 0.23, 14.0, 0.36, 12.3], "300 to 400": [13.3, 0.258, 12.1, 0.34, 23.3], "400 to 500": [12.4, 0.264, 10.0, 0.29, 20.8], "500 to 600": [10.2, 0.265, 6.9, 0.25, 16.3], "600 to 700": [6.8, 0.316, 4.5, 0.23, 9.5], "700 to 800": [7.0, 0.244, 2.8, 0.2, 7.1], "800 to 900": [4.9, 0.137, 0.9, 0.1, 4.8], "900 to 1000": [0.8, 0.051, 0.0, 0.03, 1.0], "1000 to 1100": [0.1, 0.027, 0.0, 0.02, 0.1]}}, "dielectric_response": {"method": "Perturbation theory in r²SCAN+rVV10 by our DFT code, on a shifted 2×2×2 mesh, with the ions' part from the harmonic modes at Γ. One soft mode can dominate that part in a cell, so these are medians over every cell.", "known_error": "These weren't themselves checked against measurements. In 356 oxide cells both constants were a median 2% above those of a method in VASP, whose static constant erred by about 25% against measured oxides. That one was 1.6 to 1.8 times too high for five of nine films with much La or Zr, and only 0.4 to 0.6 of the four highest measured constants, those of Nb₂O₅, SrTa₂O₆, LaLuO₃ and a bismuth borate.", "electronic_dielectric_constant": 3.96, "static_dielectric_constant": 15.0, "mean_born_charges_e": {"Ge": 3.64, "Hf": 4.89, "O": -2.3}}, "run_times": ["r²SCAN+rVV10 relaxation, perturbation theory with a field and Allen–Feldman sums in our DFT code, 6 runs (99 to 102 atoms): 814 to 948 s each on 16 vCPUs (AMD EPYC)."]}